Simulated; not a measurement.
{"formula": "Li3BrCl2", "space_group": "Fdd2", "property": "spin–orbit splittings at the band edges", "method": {"name": "r²SCAN with spin–orbit coupling", "program": "dft", "known_error": "In our tests on 11 semiconductors with no atom heavier than tellurium, r²SCAN's split-off energies were typically 5% under the measured ones (in Carrier and Wei, arXiv:cond-mat/0403409), while its gaps are usually too narrow, and its spin splittings have had only one test against measurement (Sakano et al., arXiv:1205.3005)."}, "notes": ["The bands, and so the gap, were made self-consistent with spin–orbit coupling, with no atom moved.", "The remaining notes are on the crystal's structure and ground state.", "The gap of a halide in r²SCAN is typically 25 to 35% too narrow, by our tests."], "values": {"r²SCAN_gap_without_the_coupling_eV": 6.05, "r²SCAN_gap_with_the_coupling_eV": 5.97, "valence_top_at": "Γ", "conduction_bottom_at": "Γ", "valence_spin_splitting_meV": 0, "valence_spin_splitting_coefficient_α_eV_Å": "under 0.05", "conduction_spin_splitting_meV": 0, "conduction_spin_splitting_coefficient_α_eV_Å": "under 0.05"}, "structure": {"cell": {"a": 7.914, "b": 23.735, "c": 11.179}, "sites": [["Li", "16b", -0.0006, 0.2445, 0], ["Li", "16b", 0.0109, 0.4197, 0.9932], ["Li", "16b", 0.0114, 0.0825, 0.9891], ["Br", "16b", 0.0009, 0.1688, 0.3694], ["Cl", "8a", 0, 0, 0.3689], ["Cl", "8a", 0, 0, 0.8685], ["Cl", "16b", -0.0002, 0.1654, 0.8691]], "relaxed_in": "r²SCAN", "starting_structure": "a calculated one from the Alexandria database"}, "ground_state": {"method": "r²SCAN", "program": "dft", "energy_above_hull_meV_per_atom": 8, "magnetic_order": "none"}, "notes_on_the_results": {"notes": ["Without the coupling, neither edge is a threefold level that lies clear of the other bands, so no split-off energy is given.", "Spins at the valence edge: the band's two branches lie within 1 meV of each other. Near Γ they have no splitting that is linear in k, or one with a coefficient under 0.05 eV Å. The fit gives about 0.009, which is too small to be resolved here.", "Spins at the conduction edge: the band's two branches lie within 1 meV of each other. Near Γ they have no splitting that is linear in k, or one with a coefficient under 0.05 eV Å."]}, "run_times": {"this_property": ["r²SCAN+SOC single point with band energies (24 atoms, 25 k-points, with a search for the band edges over many further k-points): 67 s on 16 vCPUs (AMD EPYC)."]}}